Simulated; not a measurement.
{"formula": "Ca3PbTi4O12", "space_group": "Pm", "property": "spin–orbit splittings at the band edges", "method": {"name": "r²SCAN with spin–orbit coupling", "program": "dft", "known_error": "In our tests on 11 semiconductors with no atom heavier than tellurium, r²SCAN's split-off energies were typically 5% under the measured ones (in Carrier and Wei, arXiv:cond-mat/0403409), while its gaps are usually too narrow, and its spin splittings have had only one test against measurement (Sakano et al., arXiv:1205.3005)."}, "notes": ["The bands, and so the gap, were made self-consistent with spin–orbit coupling, with no atom moved.", "Coordinates of k are in the reciprocal axes of the conventional cell.", "The remaining notes are on the crystal's structure and ground state.", "The gap in r²SCAN is typically 20 to 30% too narrow, by our tests."], "structure": {"cell": {"a": 5.446, "b": 7.686, "c": 5.499, "beta": 89.84}, "sites": [["Ca", "1a", 0, 0, 0], ["Ca", "1a", 0.4867, 0, 0.5082], ["Ca", "1b", 0.4921, 0.5, 0.5725], ["Pb", "1b", 0.9905, 0.5, 0.0458], ["Ti", "2c", 0.4939, 0.2442, 0.035], ["Ti", "2c", 0.9861, 0.2471, 0.5302], ["O", "1a", 0.5696, 0, 0.0803], ["O", "1a", 0.9266, 0, 0.5619], ["O", "1b", 0.0611, 0.5, 0.563], ["O", "1b", 0.452, 0.5, 0.0286], ["O", "2c", 0.2095, 0.2093, 0.2703], ["O", "2c", 0.2826, 0.2084, 0.7721], ["O", "2c", 0.7024, 0.2831, 0.3492], ["O", "2c", 0.7785, 0.2672, 0.8368]], "relaxed_in": "r²SCAN", "starting_structure": "a calculated one from the Materials Project"}, "values": {"r²SCAN_gap_without_the_coupling_eV": 2.18, "r²SCAN_gap_with_the_coupling_eV": 2.15, "valence_top_at": "zone-boundary point k = (0.5, 0, 0.5)", "conduction_bottom_at": "Γ", "valence_spin_splitting_meV": 0, "valence_spin_splitting_coefficient_α_eV_Å": 0.06, "conduction_spin_splitting_meV": 0, "conduction_spin_splitting_coefficient_α_eV_Å": "under 0.05"}, "ground_state": {"method": "r²SCAN", "program": "dft", "energy_above_hull_meV_per_atom": 19, "magnetic_order": "none"}, "notes_on_the_results": {"notes": ["Without the coupling, neither edge is a threefold level that lies clear of the other bands, so no split-off energy is given.", "Spins at the valence edge: the band's two branches lie within 1 meV of each other. Near the zone-boundary point k = (0.5, 0, 0.5) they part by 2αk, with a linear coefficient α of 0.06 eV Å roughly along [3 0 −2] and next to nothing across it. The spins keep mostly to one axis, along [0 1 0]. Their component along it makes up 94% of their squared length, with each direction of k weighted by its splitting squared. Rashba's pattern makes up 74% of the spins' squared length, with the same weights.", "Spins at the conduction edge: the band's two branches lie within 1 meV of each other. Near Γ they have no splitting that is linear in k, or one with a coefficient under 0.05 eV Å. The fit gives about 0.016, which is too small to be resolved here."]}, "run_times": {"this_property": ["r²SCAN+SOC single point with band energies (20 atoms, 36 k-points, with a search for the band edges over many further k-points): 2.5 min on 16 vCPUs (Intel Xeon)."]}}